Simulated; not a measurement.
{"formula": "KIBr4", "space_group": "I4/mcm", "property": "Bader charges", "method": {"name": "r²SCAN+rVV10, with Bader's analysis of the density", "program": "our DFT code", "known_error": "In our tests on over 100 crystals, our DFT code's and VASP's mean charges of an element differed by 0.01 e in the median, and by about 0.3 e at most, in perchlorates, where our DFT code's match a calculation with all the electrons."}, "notes": ["A Bader charge is not an oxidation state: in a salt it's usually smaller, and in an alloy it also counts how the atoms share the space.", "Our own script averages the atoms' charges, and gives any maximum of the density on a bond between two like atoms of a non-metal or metalloid to those atoms.", "The values leave out spin–orbit coupling.", "The remaining notes are on the crystal's structure and ground state.", "The gap of a halide in r²SCAN+rVV10 is typically 25 to 35% too narrow, by our tests.", "With spin–orbit coupling a gap in r²SCAN+rVV10 is usually too narrow, so it needn't be nearer the real one than the gap without."], "structure": {"cell": {"a": 7.869, "c": 13.839}, "sites": [["K", "4a", 0, 0, 0.25], ["I", "4d", 0, 0.5, 0], ["Br", "16l", 0.1738, 0.6738, 0.1355]], "relaxed_in": "r²SCAN+rVV10", "starting_structure": "a calculated one from the Alexandria database"}, "values": {"mean_charges_e": {"K": 0.85, "I": 0.86, "Br": -0.43}, "mean_basin_volumes_Å3": {"K": 20.8, "I": 30.1, "Br": 38.2}}, "ground_state": {"method": "r²SCAN+rVV10", "program": "our DFT code", "energy_above_hull_meV_per_atom": 0, "magnetic_order": "none"}, "notes_on_the_results": {"notes": ["The basins leave out 5% of the cell, where the density is under 0.001 electrons per bohr³."]}, "run_times": {"this_property": ["Our DFT code, r²SCAN+rVV10 single point with Bader charges (12 atoms, 5×5×5 k-mesh): 19 s on 4 vCPUs (AMD EPYC)."]}}